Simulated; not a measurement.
{"formula": "LiSr2Ge3", "space_group": "Fmmm", "property": "electric field gradients and quadrupole couplings", "method": {"name": "r²SCAN", "program": "dft", "known_error": "In our tests on 74 crystals, 83 quadrupole couplings of various elements lay typically 10% from the measured ones, and within 25% four times in five, though small ones can be far off."}, "notes": ["The gradients are for atoms at rest. Vzz is the tensor's principal value of largest size. A coupling is the size of eQVzz/h, for the isotope's tabulated quadrupole moment Q (Stone, IAEA, INDC(NDS)-0833, 2021). A site's number counts its element's sites in the structure's order."], "caution": "Some of these results are doubtful; see the notes after them.", "structure": {"cell": {"a": 8.697, "b": 9.205, "c": 14.97}, "sites": [["Li", "8i", 0, 0, 0.1659], ["Sr", "8f", 0.25, 0.25, 0.25], ["Sr", "8h", 0, 0.2588, 0], ["Ge", "8i", 0, 0, 0.3341], ["Ge", "16n", 0.2497, 0, 0.0827]], "relaxed_in": "r²SCAN", "starting_structure": "a calculated one from the Materials Project"}, "values": {"sites": {"Li": {"Vzz_1e21_V_per_m2": 0.2, "asymmetry": 0.08, "Vzz_axis": "along b", "isotope": "7Li", "quadrupole_coupling_size_MHz": 0.191, "highest_NQR_line_MHz": 0.096}, "Sr1": {"Vzz_1e21_V_per_m2": -1.62, "asymmetry": 0.15, "isotope": "87Sr", "quadrupole_coupling_size_MHz": 11.9, "highest_NQR_line_MHz": 1.98}, "Sr2": {"Vzz_1e21_V_per_m2": -1.42, "asymmetry": 0.93, "isotope": "87Sr", "quadrupole_coupling_size_MHz": 10.5, "highest_NQR_line_MHz": 1.62}, "Ge1": {"Vzz_1e21_V_per_m2": 6.6, "asymmetry": 0.34, "isotope": "73Ge", "quadrupole_coupling_size_MHz": 31.3, "highest_NQR_line_MHz": 5.16}, "Ge2": {"Vzz_1e21_V_per_m2": 5.86, "asymmetry": 0.06, "isotope": "73Ge", "quadrupole_coupling_size_MHz": 27.8, "highest_NQR_line_MHz": 4.63}}}, "ground_state": {"method": "r²SCAN", "program": "dft", "energy_above_hull_meV_per_atom": 0, "magnetic_order": "none"}, "notes_on_the_results": {"notes": ["At Sr1, Sr2, Ge1 and Ge2, a coarser mesh of k-points may change the gradient by up to a quarter, or by 0.04 × 10²¹ V/m² where it is small.", "Where the asymmetry is near 1, Vzz's sign and axis say little."]}, "run_times": {"this_property": ["r²SCAN single point with electric field gradients (12 atoms, 600 k-points): 16 s on 16 vCPUs (AMD EPYC).", "r²SCAN single point with electric field gradients (12 atoms, 288 k-points): 27 s on 4 vCPUs (AMD EPYC).", "Together these used 6.1 vCPU-minutes."]}}